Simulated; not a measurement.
{"formula": "BiFePaO5", "space_group": "C2/c", "property": "relaxed structure and formation energy", "method": {"name": "r²SCAN+U (U = 2.5 eV on Fe)", "program": "dft", "known_error": "On oxides and halides with a U in our tests, it missed measured formation enthalpies by 0.03 eV per atom and volumes by 1% on average."}, "notes": ["A learned potential took the relaxation's first steps, and DFT finished it. No distortion of lower symmetry was looked for, except any that an order of spins or orbitals brings, so the crystal may be unstable against one.", "The values with spin–orbit coupling rest on a further run, with no atom moved and the spins started along c. All the others leave it out. With Pa to Cm we haven't tested the coupling's effect on the formation energy against measurement, and it can differ much between functionals and between programs.", "The hull is built from a list of measured and predicted phases of these elements, in the same method. Most of those were relaxed by a learned potential and then loosely by DFT, which in a few left the potential's cell as it was.", "The energies of the metals with a U, and of O₂, F₂ and Cl₂, each have a shift that is fitted to measured formation enthalpies.", "A label such as O1 counts that element's sites, in the structure's order.", "Our list of phases has no other structure of this formula, so none was compared.", "Few compounds of Pa have been made, so a missing competing phase is likelier than usual.", "Protactinium has no stable isotope, so this crystal is radioactive.", "In our tests on oxides, the gap in r²SCAN with a U missed measured ones by 0.5 eV on average, and was about as often too wide as too narrow.", "With spin–orbit coupling a gap in r²SCAN+U is usually too narrow, so it needn't be nearer the real one than the gap without.", "r²SCAN+U can choose the wrong magnetic order, or give one to a crystal that really has none."], "caution": "Some of these results are doubtful; see the notes after them.", "structure": {"cell": {"a": 7.145, "b": 9.972, "c": 6.608, "beta": 93.53}, "sites": [["Bi", "4a", 0, 0, 0], ["Fe", "4e", 0, 0.2669, 0.25], ["Pa", "4e", 0, 0.6033, 0.25], ["O", "4e", 0, 0.8231, 0.25], ["O", "8f", 0.0887, 0.4003, 0.0693], ["O", "8f", 0.1869, 0.1149, 0.2708]], "relaxed_in": "r²SCAN+U (U = 2.5 eV on Fe)", "before_relaxation": {"source": "a calculated one from the Alexandria database", "space_group": "C2/c", "cell": {"a": 7.256, "b": 10.1, "c": 6.659, "beta": 93.76}, "sites": [["Bi", "4a", 0, 0, 0], ["Fe", "4e", 0, 0.2629, 0.25], ["Pa", "4e", 0, 0.6032, 0.25], ["O", "4e", 0, 0.8225, 0.25], ["O", "8f", 0.08, 0.3973, 0.0652], ["O", "8f", 0.1881, 0.1113, 0.2703]]}}, "values": {"formation_energy_eV_per_atom": -2.381, "energy_above_hull_meV_per_atom": 201, "band_gap_eV": 1.75, "gap_is_direct": false, "least_direct_gap_eV": 1.83, "density_g_per_cm3": 8.14, "volume_Å3_per_atom": 14.69, "magnetic_order": "antiferromagnetic", "kind_of_order_is_decided_in_this_method": true, "net_moment_μB_per_formula_unit": 0.0, "formation_energy_with_spin_orbit_eV_per_atom": -2.331, "band_gap_with_spin_orbit_eV": 1.39, "dimensions_of_bonding": 3, "is_polar": false, "nearest_neighbours_Å": {"Fe–O": 1.92, "Pa–O": 2.17, "Bi–O": 2.37}, "neighbours": {"Bi": "6 O (2 at 2.37, 2 at 2.42 and 2 at 2.45 Å)", "Fe": "4 O (2 at 1.92 and 2 at 2.02 Å) [FeO₄, with angles of 83, 92, 109 and 136°]", "Pa": "7 O at 2.17 to 2.45 Å", "O1": "1 Pa at 2.19 Å and 2 Bi at 2.42 Å", "O2": "1 Fe at 1.92 Å and 2 Pa at 2.17 and 2.45 Å", "O3": "1 Fe at 2.02 Å, 1 Pa at 2.25 Å and 2 Bi at 2.37 and 2.45 Å"}, "shortest_distances_of_other_pairs_Å": {"Bi–Fe": 3.13, "Bi–Bi": 3.3, "Fe–Pa": 3.35, "Pa–Pa": 3.89, "Bi–Pa": 3.98}, "lowest_mixture_of_other_formulas": [{"formula": "BiPaO4", "space_group": "R-3m", "share_of_atoms": 0.583, "formation_energy_eV_per_atom": -2.943, "structure_is_from": "our own calculations"}, {"formula": "Fe3O4", "space_group": "Imma", "share_of_atoms": 0.292, "formation_energy_eV_per_atom": -1.65, "structure_is_from": "the Materials Project"}, {"formula": "Pa2O5", "space_group": "R-3m", "share_of_atoms": 0.097, "formation_energy_eV_per_atom": -3.954, "structure_is_from": "our own calculations"}, {"formula": "Bi", "share_of_atoms": 0.028}], "energy_above_that_mixture_meV_per_atom": 201}, "notes_on_the_results": {"notes": ["The lowest orders that were compared lie within 1 meV per magnetic atom of each other, so in this method the crystal would order only below about 10 K, if at all, unless other pairs of spins couple more strongly.", "Through its 6 O, Bi shares faces with 2 Bi, edges with 2 Fe, and corners with 6 Pa. Through its 4 O, Fe shares edges with 2 Bi and 1 Pa, and corners with 4 Pa. Through its 7 O, Pa shares edges with 1 Fe and 2 Pa, and corners with 6 Bi and 4 Fe.", "The formation energy is relative to rhombohedral Bi, Fe's fitted energy, tetragonal Pa and O₂'s fitted energy.", "Occupations of the d shells' natural orbitals, out of 1 for each spin, with U = 2.5 eV on Fe: Fe, majority 1.00, 0.99 × 2, 0.98 × 2 and minority 0.93, 0.16, 0.08, 0.07, 0.05.", "The electrons with a U may settle in several states, and this is the lowest that a search found in this cell.", "The band gap is indirect, from Γ to a point near k = (0.39, 0.05, 0.25). The least direct gap lies at a point near k = (0.35, 0.01, 0.22). Here k is in the reciprocal axes of the conventional cell."]}, "run_times": {"relaxation_and_ground_state": ["The learned potential PET-OMat, first guess at the structure, which DFT may not use (16 atoms): 11 s on 4 vCPUs (AMD EPYC).", "r²SCAN+U single point, 12 runs (16 atoms): from 27 s (30 k-points, light settings) to 88 s (45 k-points, spin-polarised) on 4 vCPUs (Intel Xeon), summing to 11 min.", "r²SCAN+U single point, 10 runs (spin-polarised): from 19 s (32 atoms, 16 k-points, light settings) to 2.1 min (16 atoms, 180 k-points) on 16 vCPUs, summing to 6.2 min.", "r²SCAN+U search for the lowest filling of the orbitals, 2 runs (16 atoms, 12 k-points, spin-polarised, light settings): 43 to 89 s each on 4 vCPUs (Intel Xeon).", "r²SCAN+U relaxation (16 atoms, 45 k-points, spin-polarised, 11 steps): 2.4 min on 16 vCPUs (Intel Xeon).", "r²SCAN+U single point with band energies, 3 runs (16 atoms, 180 k-points, spin-polarised): from 1.7 min (bands at 30 k-points) to 2.5 min (bands at 101 k-points) on 16 vCPUs (Intel Xeon), summing to 6.4 min.", "r²SCAN+U single point with band energies (16 atoms, 30 k-points, bands at 12 k-points, spin-polarised): 2.2 min on 4 vCPUs (Intel Xeon).", "r²SCAN+U+SOC single point with band energies, 2 runs (16 atoms, 30 k-points): 4.3 min (bands at 12 k-points) and 20 min (with a search for the band edges over many further k-points) on 16 vCPUs (Intel Xeon).", "Together these used 12 vCPU-hours."]}}